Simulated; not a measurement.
{"film": "amorphous In–Ga–Zn oxide (In:Ga:Zn = 10:1:1)", "defect": "one or two trapped holes", "series": "Trapped holes in amorphous In–Ga–Zn oxide (In:Ga:Zn = 10:1:1), from site to site", "method": "Plane-wave PAW DFT in our DFT code, at the one k-point (¼, ¼, ¼) and at the film's own fixed lattice. r²SCAN found the structures, with the middle of a smooth cutoff at 330 eV in the searches and then at 540 eV. HSE06, DD-PBE0 and HISS are single points at those structures, at 510 eV. DD-PBE0 has 1/ε∞ = 0.25 of exact exchange, by the film's calculated ε∞, and HISS is a double range-separated hybrid. An even number of electrons was relaxed without spin, and then tested for a lower magnetic state in r²SCAN, but not in the hybrids. \"HSE06, relaxed\" is no single point, but has each structure converged again in HSE06. At each charge DFT relaxed starting structures about the site. Where a first round of those gave a form of the wanted sort, with an even number of electrons, a learned potential proposed more. The lowest form of that sort was taken, which needn't be the lowest in the cell. Where hops were searched, it then settled, step by step, into any lower minimum that it reaches with its charge kept, either over less than 0.2 eV or, if that minimum is no hop away, by a way no higher than its lowest hop. The film wasn't annealed about it. No atom comes or goes, and charge 0 is the perfect film. At +2 two O are bonded, as a peroxide. The first starts lay within about 3.5 Å of the chosen O, and were followed wherever they relaxed to. At +1 one hole is trapped, within 4.2 Å of the chosen O, and may lie on other atoms. A single hole counts as trapped if two atoms have at least 0.45 of its spin in r²SCAN, by Hirshfeld's moments. r²SCAN tends to spread a hole, and to distort the film too little about it. It may find none where a hybrid would, and the hybrids' single points may bind one too weakly. That, or a missed form, would make the correlation energy U too low. So a hole was also relaxed in HSE06 directly, with the metals pushed back from one O near the defect, and the spin set there. It began from r²SCAN's lowest minimum, or from the form with no hole, and r²SCAN's starts may include its result. In \"HSE06, relaxed\", levels and comparisons between sites take the lower of the two forms, unless that hole went over 4.2 Å away. Where it's over 0.1 eV the lower, those comparisons leave out the other methods' values that involve this charge, as a film's means always do. They leave out those values in every method where HSE06's hole didn't stay at the defect, and r²SCAN's lies over 0.2 eV above one that spread or went elsewhere. A formation energy has the Fermi level at the same method's conduction edge and has Kumagai and Oba's correction for a charge's images. A level (q/q′) is the Fermi level at which those charges' lowest forms tie. Unless they say otherwise, levels are counted from the same method's conduction edge in the perfect cell, with its atoms at rest, so a positive one is in the band. The valence edge is that cell's highest filled level, and a level under it means that the holes would rather be in the band. Two charges' forms may lie at different places, and what is calculated from both then includes the energy of that move. The edges are from a 2×2×2 mesh through Γ. Electrons that spread over more than a quarter of the atoms are the band's, and give no value. Atoms' charges and spins, lengths and harmonic wavenumbers are r²SCAN's, the last with all but the defect's own atoms held. A free energy adds the ideal gases, those atoms' modes and an O₂'s spin states, less the chosen O's three modes for each O of the film that those atoms include or replace, and no other change in the film's vibrations or edges. To see whether the glass itself had relaxed, each of r²SCAN's forms was undone and relaxed, which can miss a gain. A form one hop away wasn't, and may include one. It's the end of a hop that was recorded, and others may end lower. In, Ga and Zn count as bonded to O, F or N within 2.65, 2.35 and 2.5 Å, and to Cl within 0.35 more. Two anions are bonded within 2.1 Å, or 2.3 with Cl. A metal's count of O leaves out an added O₂. Its bond to O is broken or made if it passes that length by 0.15 Å on both sides. Coordinates are in Å from the middle of the defect's anions, or from the O that has most of a lone hole, as are a form's distances to the chosen site and to other forms. The film's change leaves out any atom that is added or taken out, with its bonds.", "film's_making": "The film is modelled by 7 cubic, periodic and stoichiometric cells of 177 atoms, with no surface and no hydrogen of their own. A learned potential cooled each from a melt, at 30 K/ps from 1,900 to 700 K, at no pressure. Most compositions were cooled more slowly, but those like this one then tend to crystallise. 1 more of this film's cells was dropped for beginning to crystallise. r²SCAN relaxed the cells to zero pressure, though a cube keeps a shear stress of about 1 GPa, and aged them: it put a vacancy (neutral, and +2) or a proton at each O, or a hydride beside each metal atom, relaxed, undid that and relaxed again, and kept any form that was over 0.04 eV lower with no O–O or metal–metal bond. A wider search can still find lower ones. A sputtered or ALD film isn't made so, and its structure may differ.", "known_errors": "At 30 sites of ten such defects in three compositions, r²SCAN's search was repeated with up to twice the starts and other random shakes. Of their 55 forms, 51 kept their energy within 0.05 eV. The other four differed by 0.3 to 0.5 eV (20 to 35% of r²SCAN's mean gap), two each way, so a search can miss a lower form. In cells four times as large, relaxed again in r²SCAN at the lower cutoff and with no new search, 55 formation energies moved by 0.13 eV, and 39 levels by 0.12 (root mean squares; both about 9% of that gap). Those of charged added O, of two holes and of two trapped electrons moved by up to 0.5. One lone hole spread further there. At the same structures, 16 r²SCAN levels differed in VASP by 0.04 eV, and 47 formation energies by 0.08 (root mean squares; 3 and 6% of that gap). From each method's conduction edge, 27 two-electron levels of added O, and of N, F or Cl in an O's place, lay on average 0.60 eV higher in r²SCAN than in the RPA with G₀W₀'s edge, and 0.42 higher in HSE06 (20 and 14% of G₀W₀'s gap). DD-PBE0's and HISS's differed from the RPA's by 2 and 4% of it (root mean squares).", "lab_check": "No energy or level of this defect in an amorphous film was compared with a measurement, so those and their trends with composition are unchecked. We found no sound measured energy of a peroxide of In, Ga or Zn. In crystals, the enthalpies of making Li₂O₂, SrO₂ and BaO₂ from their metals' oxides and O₂ were compared with measured ones, at 298 K and with r²SCAN's harmonic modes. HSE06's were too high by 0.29 eV for each added O (a root mean square; 49% of their size), which misses our bar of 0.2 eV, DD-PBE0's by 49%, HISS's by 41% and r²SCAN's by 27%. HSE06's changes between metals were off by 17% of the measured changes, within our bar of 50%. In crystalline β-Ga₂O₃ a spin resonance is put down to a hole that traps itself on one O, though that is disputed. r²SCAN's search found none there, which is a miss. HSE06's direct relaxation was added after that, and so doesn't count, but traps one, with its level 0.14 eV (3% of the gap) over the valence edge. HSE06's gap of amorphous InGaZnO₄ is 21% under measured ones, and DD-PBE0's and HISS's are 8 to 9% over.", "cell": {"atoms": "In60 Ga6 Zn6 O105", "side_Å": 13.36, "film's_density_g/cm³": 6.57}, "site": "cell 4, site 144, an O that was chosen for having the largest share of its cell's highest filled level in r²SCAN", "that_O_in_the_perfect_film": {"its_metals_(and_how_many_O_each_has)": "Zn at 2.08 Å (5 O), In at 2.10 Å (6 O), In at 2.11 Å (6 O), In at 2.21 Å (5 O)", "Bader_charge_e": -1.3, "electron's_potential_energy_over_the_mean_at_O_eV": 0.42, "atoms_within_3.5_Å_of_it_xyz": "O 0.00 0.00 0.00; Zn -1.92 -0.47 0.64; In 0.50 -1.85 -0.86; In 1.03 1.27 -1.33; In 0.56 0.78 1.99; O -1.55 1.04 1.88; O 1.73 1.95 0.71; O -1.48 -2.28 -0.13; O 1.71 -0.69 -2.19; O -2.82 0.36 -1.06; O 2.45 -1.77 0.29; O -0.43 3.02 -0.71; O 1.33 -0.95 2.74; Zn -1.60 2.74 0.86; O -0.23 1.51 -3.07; O -1.02 -1.70 -2.86"}, "cell's_gap_eV": {"r²SCAN": 1.03, "HSE06": 2.08, "DD-PBE0": 2.76, "HISS": 2.98, "HSE06, relaxed": 2.14}, "calculated_static_permittivity_in_the_correction": 14.6, "charges": [{"charge": "+2", "starting_structures": "48", "it_is": "a peroxide ion", "bonds": ["O–O at 1.500 Å"], "its_anions": [{"atom": "O", "its_metals_(and_how_many_O_each_has)": "In at 2.32 Å (5 O), In at 2.41 Å (5 O), In at 2.49 Å (6 O)", "Bader_charge_e": -0.73}, {"atom": "O", "its_metals_(and_how_many_O_each_has)": "In at 2.19 Å (5 O), In at 2.43 Å (5 O), In at 2.45 Å (6 O)", "Bader_charge_e": -0.71}], "from_the_chosen_site_Å": 2.08, "film's_change": {"furthest_move": "O by 1.34 Å", "move_over_0.5_Å": "2 O", "bonds_broken": "1 In–O and 1 Zn–O"}, "atoms_within_3.5_Å_xyz": "O 0.67 -0.33 0.04; O -0.67 0.33 -0.04; In -1.40 -0.98 -1.63; O -0.02 0.28 -2.63; O -0.28 0.09 2.65; In 1.71 -0.06 2.09; In -1.01 1.81 1.87; In -0.59 2.22 -1.59; In 1.83 -0.42 -2.08; In 0.91 -2.75 0.56; O -0.07 2.95 0.38; O -0.96 -2.82 -0.58; O 2.09 -2.36 -1.28; O -3.20 -1.10 -0.53", "its_own_atoms'_wavenumbers_cm⁻¹": [821, 481, 381, 304, 232, 219], "formation_energy_eV": {"r²SCAN": 2.42, "HSE06": 2.61, "DD-PBE0": 3.22, "HISS": 3.48, "HSE06, relaxed": 2.68}, "of_which_the_images'_correction_in_r²SCAN_eV": 0.38}, {"charge": "+1", "starting_structures": "12, of which 12 spread the hole over many atoms", "no_form_in_r²SCAN": "r²SCAN found none here.", "the_hole_as_it_relaxed_in_HSE06_directly,_with_that_method's_lengths_and_spins": {"atoms_with_at_least_0.1_of_the_hole's_spin": [{"atom": "O", "its_metals_(and_how_many_O_each_has)": "In at 2.18 Å (6 O), In at 2.19 Å (6 O), Zn at 2.21 Å (5 O), In at 2.33 Å (5 O)", "spin": 0.61}, {"atom": "O", "its_metals_(and_how_many_O_each_has)": "Zn at 1.95 Å (5 O), Zn at 2.01 Å (4 O), In at 2.12 Å (5 O), In at 2.21 Å (5 O)", "spin": 0.12, "from_the_first_Å": 2.51}, {"atom": "O", "its_metals_(and_how_many_O_each_has)": "In at 2.09 Å (5 O), In at 2.10 Å (6 O), In at 2.21 Å (6 O)", "spin": 0.1, "from_the_first_Å": 2.71}], "from_the_chosen_site_Å": 0.09, "from_the_other_charges'_forms_Å": {"+2": 2.0}, "film's_change": {"furthest_move": "In by 0.18 Å"}, "formation_energy_eV": {"HSE06, relaxed": 1.84}}}], "levels_from_the_conduction_edge_eV": {"(+2/0)": {"r²SCAN": -1.21, "HSE06": -1.31, "DD-PBE0": -1.61, "HISS": -1.74, "HSE06, relaxed": -1.34}, "(+2/+1)": {"HSE06, relaxed": -0.84}, "(+1/0)": {"HSE06, relaxed": -1.84}}, "those_levels_over_the_valence_edge_eV": {"(+2/0)": {"r²SCAN": -0.18, "HSE06": 0.77, "DD-PBE0": 1.15, "HISS": 1.24, "HSE06, relaxed": 0.8}, "(+2/+1)": {"HSE06, relaxed": 1.3}, "(+1/0)": {"HSE06, relaxed": 0.3}}, "correlation_energy_U,_the_second_electron's_level_less_the_first's_eV": {"HSE06, relaxed": -1.0}, "notes": ["In r²SCAN the level (+2/0) is under the valence edge, so that charge's holes would rather be in the band."], "note_on_the_runs": "A run of rough relaxations has up to four, with the time of all and the steps of the longest.", "run_times": ["rough r²SCAN relaxations of a search, in our DFT code, 26 runs (177 atoms): 240 to 908 s each on 4 vCPUs (AMD EPYC, Intel Xeon).", "relaxations with a learned potential, and not DFT (177 atoms): 7 s on one shared H100.", "r²SCAN relaxation and single point, in our DFT code (177 atoms): 266 s on 8 vCPUs (AMD EPYC).", "single points in HSE06, DD-PBE0, HISS, with the search for lower states, in our DFT code (177 atoms): 78 s on one H100.", "HSE06 relaxation and single point, in our DFT code, 2 runs (177 atoms): 32 to 84 s each on one H100.", "r²SCAN force constants by finite differences, in our DFT code, 2 runs (177 atoms): 211 to 611 s each on 8 vCPUs (AMD EPYC, Intel Xeon).", "r²SCAN relaxation and single point, in our DFT code (177 atoms): 12 s on one H200.", "rough r²SCAN relaxations of a search, in our DFT code (177 atoms): 9 s on one H200.", "single points in HSE06, DD-PBE0, HISS, with the search for lower states, in our DFT code (177 atoms): 42 s on one H200.", "HSE06 relaxation and single point, in our DFT code (177 atoms): 24 s on one H200.", "single points in r²SCAN, HSE06, DD-PBE0, HISS, with the search for lower states, in our DFT code (177 atoms): 141 s on one H200.", "single points in HSE06, with the search for lower states, in our DFT code (177 atoms): 43 s on one H200."]}